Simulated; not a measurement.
{"series": "Ions by the loss of Br from MoBr(CO)ₙ, in the gas", "what_changes": "the number of CO ligands, n", "about": "These values are gathered from the members' own records, and the series may have further members that aren't given here. A pair of members is compared in the methods that have both. The methods disagree on it if two put it in opposite orders, each by more than any stated margin, and it's otherwise too close to tell if one is within that margin. Signs are counted likewise. A percentage is null where the mean size is within the margin. Agreement between methods doesn't show that they're right.", "quantities": [{"quantity": "the threshold at 0 K of dissociative attachment, with the electron on what is lost, in eV", "methods_and_checks": ["A threshold is the least energy that an electron has to bring for the parts at rest, with no barrier or resonance calculated, and a negative one means that the step gives out energy. Single points in PySCF, in a triple-zeta basis with diffuse functions (quadruple zeta for CCSD(T)), on ωB97X-D3(BJ) structures, with a shared spin–orbit shift and, unless the value is vertical, zero-point energy. A member may never have been made. Each ion has the lowest form that any start reached. Other isomers weren't searched for, and may lie lower. Thresholds of attachment aren't checked against measurements."], "members": [{"member": "e⁻ + MoBr → Mo + Br⁻", "ωB97M-V": -0.02, "PBE0-D3(BJ)": -0.06, "r²SCAN-D4": -0.11, "B2GP-PLYP-D3(BJ)": 0.08, "CCSD(T)": -0.1}, {"member": "e⁻ + MoBr(CO) → Mo(CO) + Br⁻", "ωB97M-V": 1.0, "PBE0-D3(BJ)": 0.91, "r²SCAN-D4": 0.89, "B2GP-PLYP-D3(BJ)": 1.09, "CCSD(T)": 0.97}, {"member": "e⁻ + MoBr(CO)2 → Mo(CO)2 + Br⁻", "note": "The methods disagree on the spin of MoBr(CO)2: the doublet is lower in B2GP-PLYP-D3(BJ), by up to 0.06 eV. The relaxed MoBr(CO)2 is taken as the quartet in every method. The singlet of Mo(CO)2 lies too close to its triplet to be sure of its spin.", "ωB97M-V": 0.57, "PBE0-D3(BJ)": 0.48, "r²SCAN-D4": 0.42, "B2GP-PLYP-D3(BJ)": 0.4, "CCSD(T)": 0.46}, {"member": "e⁻ + MoBr(CO)3 → Mo(CO)3 + Br⁻", "ωB97M-V": -0.11, "PBE0-D3(BJ)": -0.21, "r²SCAN-D4": -0.21, "B2GP-PLYP-D3(BJ)": -0.24, "CCSD(T)": -0.24}, {"member": "e⁻ + MoBr(CO)4 → Mo(CO)4 + Br⁻", "ωB97M-V": -0.59, "PBE0-D3(BJ)": -0.72, "r²SCAN-D4": -0.74, "B2GP-PLYP-D3(BJ)": -0.75}], "agreement": {"margin": 0.05, "all methods": {"on_each_member's_sign": {"agree": 4, "disagree": 1}, "on_each_pair's_order": {"agree": 10, "disagree": 0}}, "PBE0-D3(BJ) against ωB97M-V": {"on_each_member's_sign": {"agree": 4, "disagree": 0, "too_close_to_tell": 1}, "on_each_pair's_order": {"agree": 10, "disagree": 0}, "mean_difference": -0.09, "mean_absolute_difference_as_percent_of_the_mean_size": 19.7, "mean_absolute_difference_in_changes_between_members_as_percent_of_their_mean_size": 4.9}, "r²SCAN-D4 against ωB97M-V": {"on_each_member's_sign": {"agree": 4, "disagree": 0, "too_close_to_tell": 1}, "on_each_pair's_order": {"agree": 10, "disagree": 0}, "mean_difference": -0.12, "mean_absolute_difference_as_percent_of_the_mean_size": 26.2, "mean_absolute_difference_in_changes_between_members_as_percent_of_their_mean_size": 4.4}, "B2GP-PLYP-D3(BJ) against ωB97M-V": {"on_each_member's_sign": {"agree": 4, "disagree": 0, "too_close_to_tell": 1}, "on_each_pair's_order": {"agree": 10, "disagree": 0}, "mean_difference": -0.054, "mean_absolute_difference_as_percent_of_the_mean_size": 28.4, "mean_absolute_difference_in_changes_between_members_as_percent_of_their_mean_size": 20.5}, "CCSD(T) against ωB97M-V": {"on_each_member's_sign": {"agree": 3, "disagree": 0, "too_close_to_tell": 1}, "on_each_pair's_order": {"agree": 6, "disagree": 0}, "mean_difference": -0.0875, "mean_absolute_difference_as_percent_of_the_mean_size": 20.6, "mean_absolute_difference_in_changes_between_members_as_percent_of_their_mean_size": 8.4}}}, {"quantity": "the threshold at 0 K of dissociative ionisation, in eV", "methods_and_checks": ["A threshold is the least energy that an electron has to bring for the parts at rest, with no barrier or resonance calculated, and a negative one means that the step gives out energy. Single points in PySCF, in a triple-zeta basis with diffuse functions (quadruple zeta for CCSD(T)), on ωB97X-D3(BJ) structures, with a shared spin–orbit shift and, unless the value is vertical, zero-point energy. A member may never have been made. Each ion has the lowest form that any start reached. Other isomers weren't searched for, and may lie lower. The check that follows covers only the members that are marked as within it. On 16 measured thresholds of dissociative ionisation (of halomethanes, three hydrides and three carbonyls), ωB97M-V is off by a mean of 0.25 eV (2.1%), which passes the limit of 3% that was set beforehand, as do its trends."], "members": [{"member": "e⁻ + MoBr → Mo⁺ + Br + 2 e⁻", "note": "The spin–orbit shift, which is only rough for a transition metal's ions, is 0.15 eV for this value.", "ωB97M-V": 10.12, "PBE0-D3(BJ)": 10.4, "r²SCAN-D4": 10.69, "B2GP-PLYP-D3(BJ)": 10.29, "CCSD(T)": 10.24}, {"member": "e⁻ + MoBr(CO) → Mo(CO)⁺ + Br + 2 e⁻", "ωB97M-V": 10.36, "PBE0-D3(BJ)": 10.64, "r²SCAN-D4": 10.86, "B2GP-PLYP-D3(BJ)": 10.54, "CCSD(T)": 10.52}, {"member": "e⁻ + MoBr(CO)2 → Mo(CO)2⁺ + Br + 2 e⁻", "note": "The methods disagree on the spin of MoBr(CO)2: the doublet is lower in B2GP-PLYP-D3(BJ), by up to 0.06 eV. The relaxed MoBr(CO)2 is taken as the quartet in every method. CCSD(T) is unsure, since its triples move it by 0.62 eV for this value.", "ωB97M-V": 10.43, "PBE0-D3(BJ)": 10.82, "r²SCAN-D4": 11.07, "B2GP-PLYP-D3(BJ)": 10.75, "CCSD(T)": 10.53}, {"member": "e⁻ + MoBr(CO)3 → Mo(CO)3⁺ + Br + 2 e⁻", "ωB97M-V": 10.83, "PBE0-D3(BJ)": 11.13, "r²SCAN-D4": 11.32, "B2GP-PLYP-D3(BJ)": 11.25, "CCSD(T)": 11.11}], "agreement": {"margin": 0.05, "all methods": {"on_each_member's_sign": {"agree": 4, "disagree": 0}, "on_each_pair's_order": {"agree": 5, "disagree": 0, "too_close_to_tell": 1}}, "PBE0-D3(BJ) against ωB97M-V": {"on_each_member's_sign": {"agree": 4, "disagree": 0}, "on_each_pair's_order": {"agree": 6, "disagree": 0}, "mean_difference": 0.313, "mean_absolute_difference_as_percent_of_the_mean_size": 3.0, "mean_absolute_difference_in_changes_between_members_as_percent_of_their_mean_size": 15.9}, "r²SCAN-D4 against ωB97M-V": {"on_each_member's_sign": {"agree": 4, "disagree": 0}, "on_each_pair's_order": {"agree": 6, "disagree": 0}, "mean_difference": 0.55, "mean_absolute_difference_as_percent_of_the_mean_size": 5.3, "mean_absolute_difference_in_changes_between_members_as_percent_of_their_mean_size": 23.6}, "B2GP-PLYP-D3(BJ) against ωB97M-V": {"on_each_member's_sign": {"agree": 4, "disagree": 0}, "on_each_pair's_order": {"agree": 6, "disagree": 0}, "mean_difference": 0.272, "mean_absolute_difference_as_percent_of_the_mean_size": 2.6, "mean_absolute_difference_in_changes_between_members_as_percent_of_their_mean_size": 40.5}, "CCSD(T) against ωB97M-V": {"on_each_member's_sign": {"agree": 4, "disagree": 0}, "on_each_pair's_order": {"agree": 5, "disagree": 0, "too_close_to_tell": 1}, "mean_difference": 0.165, "mean_absolute_difference_as_percent_of_the_mean_size": 1.6, "mean_absolute_difference_in_changes_between_members_as_percent_of_their_mean_size": 26.4}}}, {"quantity": "the threshold at 0 K of dissociative attachment, with the electron on what remains, in eV", "methods_and_checks": ["A threshold is the least energy that an electron has to bring for the parts at rest, with no barrier or resonance calculated, and a negative one means that the step gives out energy. Single points in PySCF, in a triple-zeta basis with diffuse functions (quadruple zeta for CCSD(T)), on ωB97X-D3(BJ) structures, with a shared spin–orbit shift and, unless the value is vertical, zero-point energy. A member may never have been made. Each ion has the lowest form that any start reached. Other isomers weren't searched for, and may lie lower. Thresholds of attachment aren't checked against measurements."], "members": [{"member": "e⁻ + MoBr → Mo⁻ + Br", "note": "The spin–orbit shift, which is only rough for a transition metal's ions, is 0.15 eV for this value.", "ωB97M-V": 2.59, "PBE0-D3(BJ)": 2.85, "r²SCAN-D4": 2.89, "B2GP-PLYP-D3(BJ)": 2.75, "CCSD(T)": 2.46}, {"member": "e⁻ + MoBr(CO) → Mo(CO)⁻ + Br", "note": "The methods disagree on the spin of Mo(CO)⁻: the doublet is lower in B2GP-PLYP-D3(BJ), by up to 0.11 eV. The relaxed Mo(CO)⁻ is taken as the quartet in every method. In ωB97M-V, Mo(CO)⁻ is a mixture of spins (⟨S²⟩ is 4.20, against 3.75 for a pure quartet), and no energy is corrected for that.", "ωB97M-V": 3.36, "PBE0-D3(BJ)": 3.43, "r²SCAN-D4": 3.46, "B2GP-PLYP-D3(BJ)": 3.55, "CCSD(T)": 3.2}, {"member": "e⁻ + MoBr(CO)2 → Mo(CO)2⁻ + Br", "note": "The methods disagree on the spin of MoBr(CO)2: the doublet is lower in B2GP-PLYP-D3(BJ), by up to 0.06 eV. The relaxed MoBr(CO)2 is taken as the quartet in every method. ωB97M-V is 0.46 eV from CCSD(T) for this value, so the main value is unsure.", "ωB97M-V": 2.72, "PBE0-D3(BJ)": 2.47, "r²SCAN-D4": 2.36, "B2GP-PLYP-D3(BJ)": 2.28, "CCSD(T)": 2.26}, {"member": "e⁻ + MoBr(CO)3 → Mo(CO)3⁻ + Br", "note": "ωB97M-V is 0.38 eV from CCSD(T) for this value, so the main value is unsure.", "ωB97M-V": 2.04, "PBE0-D3(BJ)": 1.77, "r²SCAN-D4": 1.76, "B2GP-PLYP-D3(BJ)": 1.66, "CCSD(T)": 1.66}], "agreement": {"margin": 0.05, "all methods": {"on_each_member's_sign": {"agree": 4, "disagree": 0}, "on_each_pair's_order": {"agree": 5, "disagree": 1}}, "PBE0-D3(BJ) against ωB97M-V": {"on_each_member's_sign": {"agree": 4, "disagree": 0}, "on_each_pair's_order": {"agree": 5, "disagree": 1}, "mean_difference": -0.0475, "mean_absolute_difference_as_percent_of_the_mean_size": 7.9, "mean_absolute_difference_in_changes_between_members_as_percent_of_their_mean_size": 46.7}, "r²SCAN-D4 against ωB97M-V": {"on_each_member's_sign": {"agree": 4, "disagree": 0}, "on_each_pair's_order": {"agree": 5, "disagree": 1}, "mean_difference": -0.06, "mean_absolute_difference_as_percent_of_the_mean_size": 9.7, "mean_absolute_difference_in_changes_between_members_as_percent_of_their_mean_size": 57.7}, "B2GP-PLYP-D3(BJ) against ωB97M-V": {"on_each_member's_sign": {"agree": 4, "disagree": 0}, "on_each_pair's_order": {"agree": 5, "disagree": 1}, "mean_difference": -0.118, "mean_absolute_difference_as_percent_of_the_mean_size": 10.9, "mean_absolute_difference_in_changes_between_members_as_percent_of_their_mean_size": 59.4}, "CCSD(T) against ωB97M-V": {"on_each_member's_sign": {"agree": 4, "disagree": 0}, "on_each_pair's_order": {"agree": 5, "disagree": 1}, "mean_difference": -0.283, "mean_absolute_difference_as_percent_of_the_mean_size": 10.6, "mean_absolute_difference_in_changes_between_members_as_percent_of_their_mean_size": 29.6}}}]}